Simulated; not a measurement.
{"formula": "ZnSiN2", "space_group": "I-42d", "property": "surface energy and band edges", "of": {"face": "(1 0 2)", "termination": "N, with Zn2Si2N2 at 0.17 Å beneath it as cut"}, "method": {"name": "r²SCAN on a slab, with HSE06 for the band edges that are marked so", "program": "dft", "known_error": "In our tests on ten faces, ionisation energies were on average 0.4 eV off in HSE06 and 0.8 in r²SCAN, and up to 1.1 and 1.7 too low (MgO), and seven faces' affinities 0.3 and 0.4 eV off on average, and up to 0.9 and 1.2; the surface energy is untested."}, "notes": ["The band edges are the crystal's own, and leave out the face's states in the gap.", "The cut breaks 7.4 Si–N (1.75 Å) and 7.4 Zn–N (2.04 Å) bonds per nm², for the two new faces together.", "The slab is bare and stoichiometric. A learned potential (PET-OMat) chose its cut and starting positions, from which r²SCAN relaxed it, with its middle held. A reconstruction may have been missed.", "The remaining notes are on the crystal's structure and ground state.", "The gap in r²SCAN is typically 20 to 30% too narrow, by our tests."], "caution": "Some of these results are doubtful; see the notes after them.", "values": {"surface_energy_J_per_m2": 2.4, "ionisation_energy_eV": 6.59, "electron_affinity_eV": 2.83, "ionisation_energy_hse06_eV": 7.17, "electron_affinity_hse06_eV": 2.58, "gap_at_face_eV": 2.06, "filled_surface_states_above_valence_top_eV": 1.11, "empty_surface_states_below_conduction_bottom_eV": 0.59, "tensile_surface_stress_averaged_over_directions_N_per_m": -1.0, "outer_atoms_move_out_from_slab_middle_A": {"N": 0.07}}, "structure": {"cell": {"a": 4.441, "c": 8.299}, "sites": [["Zn", "4a", 0, 0, 0], ["Si", "4b", 0, 0, 0.5], ["N", "8d", 0.3062, 0.25, 0.125]], "relaxed_in": "r²SCAN", "starting_structure": "a calculated one from the Alexandria database", "slab": {"atoms": 88, "thickness_A": 16.7, "surface_cell": {"a": 4.44, "b": 12.15, "gamma": 90.0}}}, "ground_state": {"method": "r²SCAN", "program": "dft", "energy_above_hull_meV_per_atom": 7, "magnetic_order": "none"}, "notes_on_the_results": {"notes": ["The face's states suggest that broken Si–N bonds are left dangling, and a face that rebonds can have a far lower energy and other band edges.", "The remaining notes are on the crystal's structure and ground state.", "The crystal lies 7 meV per atom above another structure of this formula, one from the Materials Project in space group Pna2_1."]}, "run_times": {"this_property": ["The learned potential PET-OMat, first guess at the structure, which DFT may not use (8 atoms): 9 s on 4 vCPUs (Intel Xeon).", "The learned potential PET-OMat, screening and relaxations of candidate slabs, 3 runs (at most 128 atoms): from 53 s (1 face) to 8.3 min (13 faces) on 16 vCPUs, summing to 12 min.", "r²SCAN relaxation in a fixed cell, 6 runs (cell with vacuum): from 16 s (32 atoms, 16 k-points, 5 steps) to 47 s (48 atoms, 8 k-points, 18 steps) on 16 vCPUs (AMD EPYC), summing to 3.0 min.", "r²SCAN single point, 9 runs: from 5 s (8 atoms, 128 k-points) to 71 s (8 atoms, 2,431 k-points) on 4 vCPUs (AMD EPYC), summing to 3.1 min.", "r²SCAN single point, 10 runs: from 15 s (40 atoms, 20 k-points, cell with vacuum) to 4.5 min (80 atoms, 78 k-points, cell with vacuum) on 16 vCPUs (AMD EPYC), summing to 9.5 min.", "r²SCAN single point with band energies, 3 runs (cell with vacuum): from 37 s (48 atoms, 16 k-points, bands at 38 k-points) to 79 s (88 atoms, 10 k-points, bands at 21 k-points) on 16 vCPUs (AMD EPYC), summing to 3.0 min.", "r²SCAN single point with band energies (8 atoms, 75 k-points, bands at 1 k-point): 4 s on 4 vCPUs (AMD EPYC).", "HSE06 single point with band energies (8 atoms, 75 k-points, bands at 2 k-points): 10 s on 16 vCPUs (AMD EPYC).", "HSE06 single point, 3 runs (cell with vacuum): from 27 s (32 atoms, 9 k-points) to 47 s (48 atoms, 6 k-points) on 16 vCPUs (AMD EPYC), summing to 1.9 min.", "Together these used 8.2 vCPU-hours.", "These runs were for 5 cuts of its faces together."]}}